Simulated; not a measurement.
{"formula": "ZnTe", "space_group": "F-43m", "property": "a dopant's or impurity's charge states, levels and formation energy", "of": {"defect": "interstitial K"}, "series": ["Guests between the atoms in ZnTe (F-43m)", "K between the atoms in different crystals"], "results": {"r²SCAN+rVV10": {"method": {"name": "r²SCAN+rVV10 supercell at one k-point, searched from several starting structures in PBEsol, corrected for its size, and set against HSE06's band edges, with the energies of the states that are stable or nearly so from a larger supercell of 128 atoms", "program": "VASP 6.6.1 for the supercells and the alignment of the band edges, and our DFT code for the host's permittivities, gap in HSE06 and competing phases, with our own scripts for the search, the relaxations and the size correction", "known_error": "As it's run here, against 10 measured levels of interstitials (all in Si or Ge), this method was 0.08 eV off on average, or 7% of the gap (18% at worst), where guessing mid-gap is 27% off. Any that it didn't find in the gap (2) count as at its edge. That passed our mark. The tests of the method as it's run here weren't blind: the calculation, and our rules for which values count, were refined after results on those cases had been seen, though nothing was fitted to them. Formation energies were checked only for 8 interstitial 3d metals in Si, and were 0.43 eV (16%) from measured ones on average, and mostly too low.", "formation_energies": "They are VASP's, all lowered by 0.03 eV, which is our DFT code's difference from it on single points at a charge of +1, each with its own elements. That is because VASP's PAW files here are lighter."}, "values": {"host_band_gap_in_HSE06_eV": 2.32, "stable_charges": [1], "further_charges_may_be_stable": true, "transition_levels": [], "formation_energy_with_fermi_level_at_valence_band_top_eV": {"+1": 1.12}, "formation_energy_with_fermi_level_in_mid_gap_eV": 2.29, "growth_for_these_energies": {"favours_the_defect": "most", "chemical_potentials_from_elements_at_0_K_eV": {"K": -1.5}, "in_equilibrium_with": ["elemental Zn", "solid K₂ZnTe₂ from the Materials Project"]}}, "bader_charges": {"method": "Bader's partition of r²SCAN+rVV10's density in our DFT code, on VASP's structures and spins, in units of e. They are usually much smaller than formal charges.", "by_the_cell's_charge": {"+1": {"guest": 0.66, "nearest_neighbours": [{"element": "Zn", "count": 4, "mean_charge": 0.57, "in_the_perfect_crystal": 0.6}, {"element": "Te", "count": 6, "mean_charge": -0.64, "in_the_perfect_crystal": -0.6}]}, "−1": {"guest": 0.7, "nearest_neighbours": [{"element": "Zn", "count": 4, "mean_charge": 0.43, "in_the_perfect_crystal": 0.6}, {"element": "Te", "count": 6, "mean_charge": -0.68, "in_the_perfect_crystal": -0.6}]}}}, "second_code": {"method": "Our DFT code repeated the stable states in r²SCAN+rVV10 as single points on VASP's structures and spins, with its own PAW files and its own energies of the elements. It then searched each for a lower electronic state, with the spin free and the atoms held. The structures, the band edges, any change in a larger supercell and any hydrogen-like estimate are taken from the first calculation, so those aren't checked.", "formation_energy_from_the_elements_in_mid_gap": {"VASP_eV": 0.81, "dft_eV": 0.78, "difference_as_percent": -3.9}, "search_by_charge": {"+1": "It found no state more than 0.05 eV lower.", "−1": "It found no state more than 0.05 eV lower."}}}, "HSE06": {"method": {"name": "HSE06 supercell at one k-point, with the atoms relaxed from where r²SCAN+rVV10 left them after a search in PBEsol, and corrected for its size, with r²SCAN+rVV10's changes of energy in a larger supercell of 128 atoms", "program": "Our DFT code, after the semilocal runs in VASP 6.6.1, with our own scripts for the search, the relaxations and the size correction", "known_error": "As it's run here, against 9 measured levels of interstitials (all in Si or Ge), this method was 0.13 eV off on average, or 12% of the gap (28% at worst), where guessing mid-gap is 26% off. Any that it didn't find in the gap (2) count as at its edge. That missed our pass mark, since it lacked over a fifth of the levels. It gave no value for 1 more. The tests of the method as it's run here weren't blind: the calculation, and our rules for which values count, were refined after results on those cases had been seen, though nothing was fitted to them."}, "values": {"host_band_gap_eV": 2.32, "stable_charges": [1], "further_charges_may_be_stable": true, "transition_levels": []}}, "DD-RSH-CAM": {"method": {"name": "DD-RSH-CAM supercell at one k-point, with the atoms relaxed from where r²SCAN+rVV10 left them after a search in PBEsol, and corrected for its size, with r²SCAN+rVV10's changes of energy in a larger supercell of 128 atoms", "program": "Our DFT code, after the semilocal runs in VASP 6.6.1, with our own scripts for the search, the relaxations and the size correction", "known_error": "As it's run here, against 9 measured levels of interstitials (all in Si or Ge), this method was 0.23 eV off on average, or 20% of the gap (54% at worst), and mostly too high, where guessing mid-gap is 26% off. Any that it didn't find in the gap (2) count as at its edge. That missed our pass mark, since it lacked over a fifth of the levels. It gave no value for 1 more. The tests of the method as it's run here weren't blind: the calculation, and our rules for which values count, were refined after results on those cases had been seen, though nothing was fitted to them."}, "values": {"host_band_gap_eV": 2.81, "stable_charges": [1], "further_charges_may_be_stable": true, "transition_levels": []}}}, "agreement": "The functionals r²SCAN+rVV10, HSE06 and DD-RSH-CAM agree that this defect can turn positive (a donor level), and that it is stable at a charge of +1. A level counts here however deep it is, and needn't dope the crystal. Further charges may be stable in each. These results aren't independent: the hybrids start from r²SCAN+rVV10's structures and spins, or from each other's, and try no other charge, and r²SCAN+rVV10 takes HSE06's band edges.", "formation_energy_from_the_elements_in_mid_gap": {"about": "The guest comes from its element at 0 K, and any atom that it replaces returns to its own, so no compound limits their chemical potentials. The Fermi level is in the middle of HSE06's gap, and each method has its own lowest charge there. The elements have r²SCAN's structures and magnetic orders in each method, but for weak moments and moves worth under 0.05 eV, and any change that r²SCAN found in a larger supercell is added in each. Unless it's noted otherwise, the r²SCAN and rev-vdW-DF2 values are VASP's, shifted by our DFT code's difference from it on single points in r²SCAN. The HSE06 value comes from the same code and supercells as its levels, with no dispersion forces. The rev-vdW-DF2 value comes from single points in VASP on r²SCAN's structures and spins, at each charge within 0.5 eV of the lowest in r²SCAN. HSE06's and rev-vdW-DF2's formation energies haven't been checked against measurements.", "r²SCAN+rVV10": {"program": "VASP, shifted towards our DFT code", "charge": 1, "energy_eV": 0.78}, "HSE06": {"program": "our DFT code", "charge": 1, "energy_eV": 1.21, "by_charge_with_fermi_level_at_valence_band_top_eV": {"+1": 0.05}}, "rev-vdW-DF2": {"program": "VASP, shifted towards our DFT code", "charge": 1, "energy_eV": 0.88}, "agreement": {"on_the_sign": "they agree", "spread_eV": 0.43, "spread_as_percent_of_the_mean_size": 45}}, "explaining_quantities": {"about": "These are for the first supercell, and the charges that came out stable, except those whose energy is only an estimate. Each functional relaxes from the last one's structure, and stops once it's predicted to gain under 8 meV more (16 in r²SCAN, after its first step), so distances may be a few hundredths of an Å off its own minimum, or still the last one's. One k-point can split bonds that should be equal, by as much as 6% for a soft centre in a narrow gap, and so a splitting of that size doesn't show a real distortion. A guest's move off its site may be false too. Orbitals are Kohn–Sham ones at the supercell's one k-point, which misses the band edges, and count from that functional's own valence-band top with no correction for the cell's charge, so they aren't transition levels. The nearest atoms needn't all be bonded.", "host_band_edges_on_r²SCAN+rVV10's_structure_with_the_mean_potentials_aligned": {"r²SCAN+rVV10": {"valence_band_top_eV": 0.0, "conduction_band_bottom_eV": 1.84}, "HSE06": {"valence_band_top_eV": -0.28, "conduction_band_bottom_eV": 2.05}}, "host_static_permittivity_in_r²SCAN_principal_values": [10.3, 10.3, 10.3], "r²SCAN+rVV10": {"moments_and_shares": "within VASP's atomic spheres", "by_charge": {"+1": {"no_atom_moved_in_this_functional": true, "nearest_atoms_Å": {"Zn": [2.85, 2.86, 2.86, 2.87], "Te": [3.11, 3.12, 3.12, 3.12, 3.12, 3.13]}, "largest_move_of_a_host_atom_Å": 0.24, "the_cell's_moment_μB": 0, "highest_filled_orbital": {"eV": -0.11, "percent_on_the_guest": 0}, "lowest_empty_orbital": {"eV": 2.43, "percent_on_the_guest": 2}}, "-1": {"is_settled": false, "no_atom_moved_in_this_functional": true, "nearest_atoms_Å": {"Te": [3.01, 3.05, 3.05, 3.32, 3.36, 3.4], "Zn": [3.07, 3.08, 3.11, 3.39]}, "largest_move_of_a_host_atom_Å": 2.17, "the_cell's_moment_μB": 0, "highest_filled_orbital": {"eV": 1.3, "percent_on_the_guest": 0}, "lowest_empty_orbital": {"eV": 2.46, "percent_on_the_guest": 0}}}}, "HSE06": {"moments_and_shares": "Hirshfeld's and Voronoi's, in our DFT code", "by_charge": {"+1": {"no_atom_moved_in_this_functional": true, "nearest_atoms_Å": {"Zn": [2.85, 2.86, 2.86, 2.87], "Te": [3.11, 3.12, 3.12, 3.12, 3.12, 3.13]}, "largest_move_of_a_host_atom_Å": 0.24, "the_cell's_moment_μB": 0, "highest_filled_orbital": {"eV": -0.15, "percent_on_the_guest": 0}, "lowest_empty_orbital": {"eV": 2.97, "percent_on_the_guest": 2}}, "-1": {"is_settled": false, "nearest_atoms_Å": {"Te": [3.0, 3.05, 3.06, 3.32, 3.35, 3.4], "Zn": [3.09, 3.09, 3.12, 3.36]}, "largest_move_of_a_host_atom_Å": 2.15, "the_cell's_moment_μB": 0, "highest_filled_orbital": {"eV": 1.47, "percent_on_the_guest": 0}, "lowest_empty_orbital": {"eV": 2.98, "percent_on_the_guest": 1}}}}, "DD-RSH-CAM": {"moments_and_shares": "Hirshfeld's and Voronoi's, in our DFT code", "by_charge": {"+1": {"nearest_atoms_Å": {"Zn": [2.87, 2.87, 2.87, 2.88], "Te": [3.1, 3.1, 3.1, 3.1, 3.1, 3.1]}, "largest_move_of_a_host_atom_Å": 0.25, "the_cell's_moment_μB": 0, "highest_filled_orbital": {"eV": -0.15, "percent_on_the_guest": 0}, "lowest_empty_orbital": {"eV": 3.36, "percent_on_the_guest": 2}}, "-1": {"is_settled": false, "nearest_atoms_Å": {"Te": [3.01, 3.05, 3.06, 3.31, 3.34, 3.38], "Zn": [3.09, 3.1, 3.12, 3.31]}, "largest_move_of_a_host_atom_Å": 2.1, "the_cell's_moment_μB": 0, "highest_filled_orbital": {"eV": 1.66, "percent_on_the_guest": 0}, "lowest_empty_orbital": {"eV": 3.38, "percent_on_the_guest": 1}}}}}, "structure": {"host": {"relaxed_in": "r²SCAN+rVV10", "relaxed_by": "our DFT code", "cell": {"a": 6.081}, "sites": [["Zn", "4a", 0, 0, 0], ["Te", "4c", 0.25, 0.25, 0.25]], "starting_structure": "a measured one from the Crystallography Open Database"}, "defect_in_r²SCAN+rVV10": {"supercell_vectors_Å": [[9.122, 0.0, -9.122], [0.0, 9.122, -9.122], [9.122, 9.122, 0.0]], "the_16_nearest_atoms_from_the_guest_by_charge_Å": {"+1": [["Zn", 1.64, -1.64, -1.66], ["Zn", -1.65, -1.63, 1.66], ["Zn", 1.66, 1.65, 1.64], ["Zn", -1.65, 1.67, -1.65], ["Te", 0.0, 3.11, 0.0], ["Te", -3.12, -0.01, 0.0], ["Te", 0.01, -0.01, 3.12], ["Te", 3.12, -0.02, -0.01], ["Te", -0.01, -0.02, -3.12], ["Te", -0.01, -3.13, -0.01], ["Zn", -4.57, -1.55, -1.54], ["Zn", -1.55, 4.57, 1.54], ["Zn", -1.55, 1.52, 4.58], ["Zn", 4.58, -1.56, 1.53], ["Zn", 4.58, 1.52, -1.56], ["Zn", 1.53, 1.53, -4.59]], "-1, not settled": [["Te", 0.42, -0.44, -2.95], ["Te", -2.97, -0.43, 0.57], ["Te", 0.52, 2.98, 0.41], ["Zn", -1.31, -1.91, 2.02], ["Zn", 1.97, -1.91, -1.41], ["Zn", 1.97, 1.43, 1.94], ["Te", 0.32, -3.29, 0.33], ["Te", 3.33, -0.29, 0.31], ["Zn", -2.4, 2.38, 0.25], ["Te", 0.31, -0.24, 3.38], ["Te", -2.4, 2.53, -2.6], ["Zn", -1.36, 4.19, 1.81], ["Zn", -4.28, -1.8, -1.17], ["Zn", 1.87, 1.22, -4.27], ["Zn", -1.16, -1.9, -4.33], ["Zn", 1.94, 4.38, -1.21]]}}}, "notes": {"on all the methods": ["Charges from +1 to −1 were calculated, in a supercell of 54 atoms whose images lie 12.9 Å apart. There, at one mean-value k-point, away from Γ, VASP relaxed 76 defect structures with PBEsol, and then, with r²SCAN+rVV10, the best at each charge that the defect held. A relaxation stops, often at its first step in the second functional, once it is predicted to gain under 4 meV more in the first or 8 meV in the second (16 after its first step), and that gain is counted. One that runs out of steps may have up to 50 meV left. The size correction (after Kumagai and Oba) uses a static permittivity of 10.3. Of the structures in PBEsol, 60 began from random places, at charges of +1, 0 and −1. An earlier best structure at each such charge was also relaxed further in PBEsol, towards a tolerance of 0.2 meV. Where PBEsol left other forms near the best there, the lowest few were relaxed in r²SCAN+rVV10 too. Last, three in PBEsol began from the best structure of a nearby charge. That stage, with its finds carried to nearby charges, lowered the first supercell's own state by 0.61 eV at 0 and 1.77 eV at −1.", "At a charge of −1 the defect has more electrons than its kind usually holds. The extra electrons may be trapped on the host's atoms beside it, and no run shows whether they would be lower if trapped far away.", "Only its likeliest places and some random ones were calculated, so a lower one may have been missed.", "A guest that takes a host atom's site, and leaves that atom between the others, can count as this defect too, but the search often misses such forms. The values aren't compared with those of the two as separate defects, which may cost less.", "Only the nearest neighbours are listed, so longer bonds may be left out.", "Every value leaves out spin–orbit coupling, which in r²SCAN+rVV10 narrows the host's gap by 0.27 eV (15%).", "The host was relaxed with its symmetry kept. On a coarser k-mesh that both codes took, VASP's gap with the supercell's PAW files differs from our DFT code's in HSE06 by −0.140 eV (−6.0%), and in DD-RSH-CAM by −0.109 eV (−3.9%). The conduction-band bottom is set by our DFT code's gap, so depths below it from VASP's cells would change by as much against VASP's own.", "DD-RSH-CAM's share of exact exchange comes from the electronic permittivity in r²SCAN, and wasn't made self-consistent. Fitted to the screening in the random-phase approximation on r²SCAN's bands, its inverse range is 1.19 Å⁻¹.", "The search can still miss a lower structure. In 91 settled defects of a random sample, twelve further random starting structures at each charge that they held lowered the least energy at some Fermi level by over 0.1 eV in 11, in r²SCAN's first supercell. The median of those falls was 0.4 eV (17% of the gap), and the largest 1.9 eV. Counting unstable charges too, 27 of 424 states fell by over 0.1 eV. This record's search had one more round than was tested there, and how often that still misses a structure wasn't measured.", "To scale any error here, 0.1 eV is 4.3% of this crystal's gap in HSE06. The tests and other runs of ours that the methods' notes cite mostly used earlier builds of the programs."], "on r²SCAN+rVV10": ["Aligned by the mean electrostatic potential, HSE06's valence-band top lies 0.28 eV below r²SCAN+rVV10's, and its conduction-band bottom 0.21 eV above r²SCAN+rVV10's, whose gap is 1.84 eV with the supercell's settings. Unless it is said below, a deep level stays put while those edges move, so its depth changes by that edge's shift.", "With r²SCAN+rVV10, VASP also relaxed the states that are stable or nearly so in a larger supercell, of 128 atoms whose images lie 17.2 Å apart, and corrected them likewise. That changed their energies by −0.05 eV at +1, −0.06 eV at 0 and −0.07 eV at −1. The results include those changes, while the structures and the relaxation that follows a capture are the first cell's. Any other charge takes the change of the nearest one that was repeated. Counting from the valence-band top, the first cell alone gave (+1/−1) at 2.04 eV. Not all of that is settled.", "At a charge of +1, it has 4 Zn at 2.86 Å and 6 Te at 3.12 Å. At a charge of −1, it has 6 Te at 3.01 to 3.40 Å and 4 Zn at 3.07 to 3.39 Å, and one Zn atom has moved 2.2 Å away from it.", "From its element at 0 K, whatever else that would form, it costs 1.50 eV less.", "The following capture's numbers are only for information, and aren't settled, since the energy of one of its two charges isn't. At a charge of −1 the defect can capture a hole from the valence-band top, which frees 1.92 eV. The atoms then move, by 5.4 amu^½ Å in mass-weighted distance, and give 0.34 eV to phonons, so the emission peaks at 1.58 eV. Of that relaxation, 0.05 eV is the correction for the cell's size, mostly for the ions' polarisation beyond it. The motion and its forces are only those within the cell. By the forces that set off that motion, the phonons' mean energy is 15 meV, and so the Huang–Rhys factor is 22. That makes the band 0.17 eV wide at half its height in the cold, and 0.31 eV at 300 K. The two states' parabolas cross 1.9 eV up, which is the classical barrier to capture without light. Any error in HSE06's gap passes into these energies. This capture is at the level (0/−1), 1.92 eV above the valence-band top and 0.40 eV below the conduction-band bottom. That isn't among the levels above, since the state at a charge of 0 misses being stable by 0.11 eV where it comes nearest. In that state, with one unpaired electron and 42% of the atoms' spin on one Zn, it has 4 Zn at 3.02 to 3.20 Å and 6 Te at 3.02 to 3.34 Å, and one Zn atom has moved 1.8 Å off its site.", "A charge more negative than 0 would be unusual for this defect, and isn't counted. Whether a charge more negative than +1 is stable isn't known, since that turns on an energy that this method can't give.", "These numbers aren't settled, and are only for information. With the Fermi level at the valence-band top, the formation energy came out at 3.27 eV at a charge of 0 and 5.19 eV at −1. Counted from the valence-band top, the runs put the level (+1/−1) at 2.03 eV.", "The chemical potentials rest on energies at 0 K in r²SCAN+rVV10, by our DFT code, of the elements, the host and any competing phases, each relaxed within its symmetry and searched for lower magnetic states in small cells. Those phases were picked from lists of known and predicted crystals by earlier calculations and learned potentials' estimates, so one may have been missed. Unmeasured cells that seem to be only the host with a little of the guest weren't counted.", "At a charge of −1 it has pushed one Zn so far that it may have taken that atom's site, and left that atom as the interstitial. The two may then cost less apart."], "on HSE06": ["Our DFT code then relaxed the perfect cell and three of the defect's structures in HSE06, on the same lattice but without dispersion forces. The perfect cell's atoms hardly moved. The valence-band top is the perfect cell's highest level, moved by HSE06's step from its k-point to the true top, and the gap of 2.3 eV is HSE06's by our DFT code.", "The study in r²SCAN has these doubts. A charge more negative than 0 would be unusual for this defect, and isn't counted. Whether a charge more negative than +1 is stable isn't known, since that turns on an energy that this method can't give. The hybrid started only from its structures, so a level beside a charge of −1 isn't settled here either.", "At each structure's end our DFT code searched for a lower electronic state, with the net spin free. The atoms were held in that search, so it can miss a state that is lower only once they have moved. For the states that count it found none more than 0.03 eV lower.", "With r²SCAN+rVV10, VASP also relaxed the states that are stable or nearly so in a larger supercell, of 128 atoms whose images lie 17.2 Å apart, and corrected them likewise. That changed their energies by −0.05 eV at +1, −0.06 eV at 0 and −0.07 eV at −1. HSE06 wasn't run in that cell, and its energies at those charges are given the same changes. Any other charge takes the change of the nearest one that was repeated.", "As the Fermi level rises through the gap, the defect's charge seems to go from +1 to −1. (+1/−1) isn't settled, and came out 2.13 eV above the valence-band top and 0.19 eV below the conduction-band bottom. It takes more than one electron at once (negative U), and there the charge 0 lies 0.11 eV higher.", "Counting from the valence-band top, the study from r²SCAN+rVV10's energies, in the same gap, has (+1/−1) at 2.03 eV. Not all of that study's levels are settled.", "At a charge of +1, it has 4 Zn at 2.86 Å and 6 Te at 3.12 Å. At a charge of −1, it has 6 Te at 3.00 to 3.40 Å and 4 Zn at 3.09 to 3.36 Å, and one Zn atom has moved 2.1 Å away from it.", "The defect's own relaxation in HSE06 gained 0.00 eV at +1, 0.01 eV at 0 and 0.01 eV at −1.", "The following capture's numbers are only for information, and aren't settled, since one of its two states isn't counted as stable. At a charge of −1 the defect can capture a hole from the valence-band top, which frees 2.03 eV. The atoms then move, by 5.5 amu^½ Å in mass-weighted distance, and give 0.39 eV to phonons, so the emission peaks at 1.63 eV. Of that relaxation, 0.05 eV is the correction for the cell's size, mostly for the ions' polarisation beyond it. The motion and its forces are only those within the cell. By the forces that set off that motion, the phonons' mean energy is 16 meV, and so the Huang–Rhys factor is 24. That makes the band 0.19 eV wide at half its height in the cold, and 0.34 eV at 300 K. The two states' parabolas cross 1.7 eV up, which is the classical barrier to capture without light. Any error in HSE06's gap passes into these energies. This capture is at the level (0/−1), 2.03 eV above the valence-band top and 0.30 eV below the conduction-band bottom. That isn't among the levels above, since the state at a charge of 0 misses being stable by 0.11 eV where it comes nearest. In that state, with one unpaired electron and 33% of the atoms' spin on one Zn, it has 6 Te at 2.99 to 3.34 Å and 4 Zn at 3.01 to 3.22 Å, and one Zn atom has moved 1.8 Å off its site.", "At a charge of −1 it has pushed one Zn so far that it may have taken that atom's site, and left that atom as the interstitial. The two may then cost less apart."], "on DD-RSH-CAM": ["Our DFT code then relaxed the perfect cell and three of the defect's structures in DD-RSH-CAM, on the same lattice but without dispersion forces. The perfect cell's atoms hardly moved. The valence-band top is the perfect cell's highest level, moved by DD-RSH-CAM's step from its k-point to the true top, and the gap of 2.8 eV is DD-RSH-CAM's by our DFT code. DD-RSH-CAM's share of exact exchange falls from 100% at short range to 13% at long range, which is the inverse of the crystal's electronic permittivity, and is half way between at 0.4 Å.", "The study in r²SCAN has these doubts. A charge more negative than 0 would be unusual for this defect, and isn't counted. Whether a charge more negative than +1 is stable isn't known, since that turns on an energy that this method can't give. The hybrid started only from its structures, so a level beside a charge of −1 isn't settled here either.", "At each structure's end our DFT code searched for a lower electronic state, with the net spin free. The atoms were held in that search, so it can miss a state that is lower only once they have moved. For the states that count it found none more than 0.03 eV lower.", "With r²SCAN+rVV10, VASP also relaxed the states that are stable or nearly so in a larger supercell, of 128 atoms whose images lie 17.2 Å apart, and corrected them likewise. That changed their energies by −0.05 eV at +1, −0.06 eV at 0 and −0.07 eV at −1. DD-RSH-CAM wasn't run in that cell, and its energies at those charges are given the same changes. Any other charge takes the change of the nearest one that was repeated.", "As the Fermi level rises through the gap, the defect's charge seems to go from +1 to −1. (+1/−1) isn't settled, and came out 2.38 eV above the valence-band top and 0.43 eV below the conduction-band bottom. It takes more than one electron at once, but there the charge 0 lies 0.09 eV higher, so near that a negative U isn't shown.", "Counting from the valence-band top, the study from r²SCAN+rVV10's energies, in HSE06's gap of 2.3 eV, has (+1/−1) at 2.03 eV. That puts (+1/−1) 0.29 eV below HSE06's conduction-band bottom. Not all of that study's levels are settled.", "At a charge of +1, it has 4 Zn at 2.87 Å and 6 Te at 3.10 Å. At a charge of −1, it has 6 Te at 3.01 to 3.38 Å and 4 Zn at 3.09 to 3.31 Å, and one Zn atom has moved 2.1 Å off its site.", "The defect's own relaxation in DD-RSH-CAM gained 0.00 eV at +1, 0.02 eV at 0 and 0.03 eV at −1.", "The following capture's numbers are only for information, and aren't settled, since one of its two states isn't counted as stable. At a charge of −1 the defect can capture a hole from the valence-band top, which frees 2.29 eV. The atoms then move, by 5.9 amu^½ Å in mass-weighted distance, and give 0.38 eV to phonons, so the emission peaks at 1.92 eV. Of that relaxation, 0.05 eV is the correction for the cell's size, mostly for the ions' polarisation beyond it. The motion and its forces are only those within the cell. By the forces that set off that motion, the phonons' mean energy is 17 meV, and so the Huang–Rhys factor is 22. That makes the band 0.19 eV wide at half its height in the cold, and 0.33 eV at 300 K. The two states' parabolas cross 2.4 eV up, which is the classical barrier to capture without light. Any error in DD-RSH-CAM's gap passes into these energies. This capture is at the level (0/−1), 2.29 eV above the valence-band top and 0.52 eV below the conduction-band bottom. That isn't among the levels above, since the state at a charge of 0 misses being stable by 0.09 eV where it comes nearest. In that state, with one unpaired electron and 33% of the atoms' spin on one Zn, it has 6 Te at 2.96 to 3.32 Å and 4 Zn at 3.02 to 3.21 Å, and one Zn atom has moved 1.8 Å off its site."]}, "run_times": ["HSE06 single point, with a search for lower states, in our DFT code, 2 runs (54 to 55 atoms): 216 to 269 s each on 8 vCPUs (AMD EPYC).", "HSE06 relaxation, with a search for lower states, in our DFT code, 4 runs (54 to 55 atoms): 138 to 408 s each on 8 vCPUs (AMD EPYC, Intel Xeon).", "HSE06 band edges of the host in our DFT code (2 atoms): 6 s on 16 vCPUs (AMD EPYC).", "DD-RSH-CAM single point, with a search for lower states, in our DFT code, 2 runs (54 to 55 atoms): 266 to 371 s each on 8 vCPUs (AMD EPYC).", "DD-RSH-CAM relaxation, with a search for lower states, in our DFT code, 4 runs (54 to 55 atoms): 108 to 542 s each on 8 vCPUs (AMD EPYC, Intel Xeon).", "DD-RSH-CAM band edges of the host in our DFT code (2 atoms): 7 s on 16 vCPUs (AMD EPYC).", "HSE06 single point of a reference in our DFT code (1 atoms): 9 s on 8 vCPUs (AMD EPYC).", "r²SCAN+rVV10 single point, with a search for lower states, in our DFT code, 3 runs (54 to 55 atoms): 36 to 56 s each on 8 vCPUs (AMD EPYC).", "r²SCAN+rVV10 single point of a reference in our DFT code (1 atoms): 3 s on 8 vCPUs (Intel Xeon).", "G₀W₀ of the host in our DFT code (2 atoms): 7 s on 16 vCPUs (AMD EPYC).", "G₀W₀ of a doped supercell in our DFT code, 2 runs (55 atoms): 103 to 361 s each on 16 vCPUs (AMD EPYC)."]}